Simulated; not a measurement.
{"material": "amorphous SiO₂/largely crystalline HfO₂ with an oxide layer of 75% P and 25% Sr", "family": "dipole layers between amorphous silica and largely crystalline hafnia", "design": {"dopant": "Sr", "codopant": "P", "share": 75}, "added_cations_1e14_per_cm2": {"P": 5.44, "Sr": 1.81}, "method": "Learned potentials made this structure. NEP89 quenched the two films, and PET-MAD relaxed them, and then, with every mass set to 25 u, melted the middle of the stack at 5000 K, held it at 3200 K for 4.5 ps, cooled it to 1400 K in 9 ps and then to 100 K, and relaxed it. r²SCAN at 500 eV (PAW, Γ point, dipole correction) then relaxed it for up to 12 steps, towards 0.12 eV/Å. Atoms tagged 0 stayed where the potentials put them, and those tagged 2 moved as one body. The undoped stacks' and crystalline oxides' values were calculated beforehand in the DFT code, with the same PAW files. A threshold shift is the vacuum step of a blank, which is the same stack with a layer of HfO₂, less this stack's. In trials with P alone, no chain of bonds joined the silica to the hafnia in 3 of 16 cells. The shift of such a cell is that of two separate faces with the oxide between them, and not of a bonded gate stack.", "check_against_measurements": "This method missed its check: for six elements, differences between mean shifts were 0.32 V off, where 0.25 was allowed and predicting no change gives 0.44. That supports a large change's direction, and not its size. The other quantities are unchecked. No measured shift was compared for P. Measured with Sr alone, in other stacks: the most negative of five caps of unknown dose (Kirsch et al., Applied Physics Letters, 2008), whose shifts were 0.25 to 0.6 V in size (Sivasubramani et al., VLSI Symposium 2007).", "limits": "There is no silicon channel, gate metal or fixed charge, and the layer was put at the interface by hand. The potentials have no explicit long-range electrostatics. PET-MAD's energies favour large dipoles more than r²SCAN's do, so it probably exaggerates differences between layers. The slab's free faces can set its gap. The melt's height is fixed by an assumed volume for each oxide, which the added thickness mostly repeats.", "note": "This is one small glass. Its step scatters from glass to glass by 0.6 to 1.2 V, depending on the layer, so only the mean of many is a prediction. A state's shares are as the DFT code divides it among the atoms, and another division would give other shares.", "zero_of_the_shifts": "The blank only adds HfO₂ to HfO₂, which should shift nothing, yet its vacuum step lies 0.26 ± 0.05 V from that of the stack with no layer, for an unknown cause. So the zero of these shifts is unsure by about that much, and those from the blank were mostly more negative than the measured ones.", "threshold_shift_of_all_cells_V": {"mean": -0.526, "standard_error": 0.096, "cells": 126, "mean_from_the_stack_with_no_layer": -0.262}, "left_out_of_the_mean_because": "the gap was under 0.2 eV", "r2SCAN": {"vacuum_step_hafnia_less_silica_eV": -3.78, "slab_gap_eV": 0.014, "highest_filled_state_shares": {"O": 0.97, "Si": 0.03, "Hf": 0.0, "P": 0.0, "Sr": 0.0}, "lowest_empty_state_shares": {"O": 0.42, "Si": 0.0, "Hf": 0.57, "P": 0.0, "Sr": 0.0}, "threshold_shift_V": 1.885, "largest_force_left_eV_per_angstrom": 2.035, "dopants": {"P": {"effective_coordination_number": 3.9, "oxygen_bond_angstrom": 1.542, "share_of_its_oxygens_on_Si": 0.17, "share_of_its_oxygens_on_Hf": 0.62}, "Sr": {"effective_coordination_number": 5.93, "oxygen_bond_angstrom": 2.573, "share_of_its_oxygens_on_Si": 0.31, "share_of_its_oxygens_on_Hf": 0.31}}, "Si_O_Si_bridges": 46, "oxygens_on_one_Si": 5, "O_O_bonds": 0}, "structure_from_the_learned_potentials": {"cell_angstrom": [10.5, 10.5, 30.0], "elements": "O O O O Si Si O Si Si Si Si O O Si O O O O Si O O O Si O O O Si Si O Si Si Si Si O O O O Si O O O Si O Si O O O O Si O O O O O O Si Si O Si O O O O O Si O O O O Si O O Hf O O O O O O O O O O O O O O Hf O Hf O Hf O O Hf O O O O O Hf Hf O Hf O O O O O Hf O Hf Hf Hf O Hf O Hf O Hf O O O O O O Hf Hf Hf O Hf O O O Hf Hf Hf O O O O Hf Hf O P P O P Sr O O O O P O P O O O O O O O O P O Sr O O", "tags": "1110011010111111010010010010010001010111011110111000001101001110101001011121111211222112221122121211212122222221122212121212111222121121211211121111111111111111111111111", "positions_angstrom": [[1.303, 3.156, 10.587], [0.29, 6.485, 13.303], [3.458, 4.044, 13.966], [1.158, 9.436, 7.292], [10.282, 9.322, 8.099], [6.789, 6.14, 12.5], [4.567, 9.025, 13.201], [3.871, 9.848, 6.607], [10.292, 5.025, 13.782], [7.702, 5.45, 6.558], [3.707, 0.309, 9.508], [4.404, 7.666, 11.072], [1.354, 5.85, 11.005], [8.018, 8.752, 12.478], [6.699, 9.146, 11.629], [9.569, 4.264, 12.558], [6.388, 6.367, 6.359], [0.358, 0.63, 11.683], [8.786, 3.986, 8.951], [4.925, 8.612, 6.437], [10.223, 4.661, 9.249], [4.45, 1.598, 8.928], [5.206, 7.167, 7.12], [9.312, 8.896, 11.605], [5.641, 7.363, 8.685], [8.546, 9.056, 5.519], [4.231, 7.503, 12.677], [4.771, 2.083, 7.415], [7.656, 3.997, 5.824], [1.194, 4.647, 9.906], [1.164, 9.407, 5.681], [3.706, 4.853, 8.015], [9.131, 0.048, 5.922], [4.423, 5.432, 10.215], [3.899, 6.18, 7.079], [8.19, 3.486, 10.427], [9.299, 10.493, 7.551], [8.204, 3.557, 12.058], [5.908, 0.71, 13.063], [5.403, 6.534, 13.276], [9.624, 7.906, 7.638], [0.21, 9.569, 11.196], [4.92, 4.588, 9.115], [7.414, 0.888, 13.667], [4.621, 10.323, 10.764], [0.422, 7.996, 5.273], [2.388, 0.819, 10.294], [6.755, 6.456, 10.909], [5.374, 6.771, 10.132], [3.931, 3.467, 7.183], [6.352, 2.299, 7.283], [4.395, 0.877, 6.372], [0.125, 0.099, 5.215], [2.744, 9.601, 5.422], [8.075, 2.108, 12.832], [1.547, 1.735, 11.34], [9.46, 7.758, 6.002], [1.29, 8.492, 11.765], [7.792, 2.586, 6.629], [8.871, 6.288, 5.782], [7.071, 4.567, 12.672], [8.084, 9.889, 13.639], [7.845, 7.248, 13.108], [8.246, 1.367, 5.639], [5.385, 9.979, 12.116], [8.867, 2.793, 7.84], [2.131, 2.158, 12.817], [2.251, 5.004, 8.714], [7.91, 5.144, 8.164], [1.411, 6.928, 12.211], [3.472, 9.816, 8.195], [0.18, 9.504, 9.613], [10.086, 8.652, 17.313], [3.578, 4.525, 19.063], [1.501, 9.484, 24.782], [4.722, 2.16, 17.417], [3.472, 7.891, 18.812], [8.39, 2.695, 21.112], [5.848, 6.008, 20.788], [6.743, 5.986, 24.785], [3.296, 9.478, 21.012], [8.335, 0.724, 19.627], [1.815, 7.733, 22.965], [9.559, 9.489, 24.732], [9.555, 5.993, 24.74], [2.312, 2.323, 15.374], [10.471, 9.937, 18.757], [5.596, 0.736, 24.354], [4.346, 4.243, 22.772], [8.188, 5.989, 23.263], [5.888, 9.475, 20.856], [4.756, 7.705, 20.601], [4.346, 0.736, 22.767], [7.071, 4.238, 22.969], [7.366, 5.945, 19.198], [7.07, 0.737, 22.969], [3.272, 6.16, 21.042], [4.302, 5.996, 24.73], [0.45, 2.445, 21.332], [2.347, 6.17, 17.424], [5.6, 4.237, 24.357], [4.732, 0.582, 20.689], [7.07, 7.738, 22.972], [4.798, 4.282, 20.551], [1.819, 0.736, 22.965], [9.598, 0.737, 22.779], [9.557, 2.487, 24.734], [6.744, 9.488, 24.785], [1.816, 4.24, 22.959], [2.934, 9.485, 23.249], [4.302, 9.488, 24.722], [9.959, 0.503, 20.723], [1.928, 9.491, 19.389], [0.353, 0.735, 24.36], [9.597, 4.24, 22.78], [5.595, 7.737, 24.358], [8.593, 9.296, 21.095], [0.354, 4.236, 24.361], [8.813, 7.844, 18.921], [0.351, 7.734, 24.363], [0.683, 9.429, 21.089], [1.5, 5.982, 24.783], [9.721, 0.049, 16.188], [1.5, 2.489, 24.776], [8.72, 4.212, 19.063], [5.662, 2.396, 20.653], [7.413, 2.555, 19.296], [2.936, 5.987, 23.252], [8.186, 9.488, 23.261], [4.303, 2.488, 24.721], [9.776, 4.246, 20.737], [6.744, 2.487, 24.781], [4.905, 10.191, 16.708], [0.529, 5.838, 20.891], [8.188, 2.487, 23.26], [10.008, 7.685, 20.709], [2.935, 2.489, 23.247], [6.0, 0.607, 18.843], [8.251, 1.9, 17.41], [9.598, 7.734, 22.779], [1.019, 7.634, 19.308], [2.04, 5.788, 19.496], [7.397, 9.411, 19.379], [4.345, 7.736, 22.769], [8.984, 6.315, 16.25], [2.3, 3.103, 14.098], [3.659, 0.32, 18.842], [4.791, 0.716, 17.769], [3.708, 4.079, 16.497], [7.738, 5.874, 17.032], [6.216, 7.722, 19.012], [9.247, 5.323, 15.055], [4.067, 7.53, 16.292], [1.602, 2.494, 20.297], [1.376, 1.171, 19.581], [8.367, 0.638, 16.575], [7.738, 9.861, 17.289], [8.745, 7.786, 15.797], [8.507, 6.028, 20.97], [10.247, 6.485, 17.098], [0.965, 4.017, 14.197], [1.851, 8.68, 17.146], [6.229, 4.27, 19.014], [1.178, 3.756, 19.5], [2.97, 7.57, 17.293], [7.474, 1.042, 15.308], [6.184, 8.486, 15.646], [2.999, 2.538, 20.96], [2.808, 6.905, 13.04]]}, "structure_after_r2SCAN": {"cell_angstrom": [10.5, 10.5, 30.0], "elements": "O O O O Si Si O Si Si Si Si O O Si O O O O Si O O O Si O O O Si Si O Si Si Si Si O O O O Si O O O Si O Si O O O O Si O O O O O O Si Si O Si O O O O O Si O O O O Si O O Hf O O O O O O O O O O O O O O Hf O Hf O Hf O O Hf O O O O O Hf Hf O Hf O O O O O Hf O Hf Hf Hf O Hf O Hf O Hf O O O O O O Hf Hf Hf O Hf O O O Hf Hf Hf O O O O Hf Hf O P P O P Sr O O O O P O P O O O O O O O O P O Sr O O", "tags": "1110011010111111010010010010010001010111011110111000001101001110101001011121111211222112221122121211212122222221122212121212111222121121211211121111111111111111111111111", "positions_angstrom": [[1.34, 3.107, 10.624], [0.363, 6.408, 13.284], [3.299, 4.04, 13.639], [1.158, 9.436, 7.292], [10.282, 9.322, 8.099], [6.705, 5.95, 12.339], [4.722, 8.838, 13.051], [3.871, 9.848, 6.607], [10.314, 4.933, 13.606], [7.702, 5.45, 6.558], [3.715, 0.296, 9.478], [4.461, 7.579, 10.921], [1.331, 5.809, 10.994], [8.042, 8.57, 12.297], [6.807, 9.091, 11.411], [9.579, 4.23, 12.374], [6.388, 6.367, 6.359], [0.292, 0.555, 11.63], [8.786, 3.986, 8.951], [4.925, 8.612, 6.437], [10.234, 4.593, 9.306], [4.45, 1.598, 8.928], [5.206, 7.167, 7.12], [9.364, 8.647, 11.506], [5.641, 7.363, 8.685], [8.546, 9.056, 5.519], [4.272, 7.307, 12.481], [4.771, 2.083, 7.415], [7.656, 3.997, 5.824], [1.232, 4.594, 9.908], [1.164, 9.407, 5.681], [3.706, 4.853, 8.015], [9.131, 0.048, 5.922], [4.348, 5.198, 10.822], [3.899, 6.18, 7.079], [8.118, 3.434, 10.347], [9.299, 10.493, 7.551], [8.2, 3.488, 11.945], [5.972, 0.572, 12.883], [5.396, 6.369, 13.246], [9.624, 7.906, 7.638], [0.209, 9.48, 11.173], [5.115, 5.003, 8.825], [7.496, 0.761, 13.386], [4.617, 10.248, 10.694], [0.422, 7.996, 5.273], [2.398, 0.751, 10.316], [6.721, 6.23, 10.775], [5.227, 6.339, 9.986], [3.931, 3.467, 7.183], [6.352, 2.299, 7.283], [4.395, 0.877, 6.372], [0.125, 0.099, 5.215], [2.744, 9.601, 5.422], [8.174, 1.987, 12.606], [1.514, 1.652, 11.318], [9.46, 7.758, 6.002], [1.331, 8.47, 11.774], [7.792, 2.586, 6.629], [8.871, 6.288, 5.782], [7.087, 4.422, 12.676], [8.114, 9.739, 13.462], [7.76, 7.104, 12.96], [8.246, 1.367, 5.639], [5.453, 9.811, 11.934], [8.867, 2.793, 7.84], [2.021, 1.96, 12.869], [2.251, 5.004, 8.714], [7.91, 5.144, 8.164], [1.468, 6.89, 12.164], [3.472, 9.816, 8.195], [0.231, 9.478, 9.597], [10.212, 8.668, 16.867], [3.754, 4.621, 18.54], [1.674, 9.538, 24.276], [5.089, 2.226, 16.966], [3.598, 7.95, 18.34], [8.529, 2.818, 20.635], [5.977, 6.054, 20.334], [6.916, 6.039, 24.278], [3.435, 9.551, 20.505], [8.347, 0.789, 19.321], [1.988, 7.787, 22.459], [9.731, 9.542, 24.226], [9.728, 6.047, 24.233], [2.473, 2.434, 15.38], [10.559, 10.003, 18.308], [5.769, 0.79, 23.847], [4.518, 4.297, 22.266], [8.36, 6.043, 22.757], [6.015, 9.521, 20.413], [4.886, 7.754, 20.098], [4.518, 0.79, 22.261], [7.244, 4.292, 22.463], [7.497, 6.027, 18.783], [7.243, 0.791, 22.462], [3.397, 6.214, 20.54], [4.474, 6.05, 24.224], [0.639, 2.497, 20.837], [2.492, 6.259, 16.898], [5.772, 4.291, 23.85], [4.877, 0.635, 20.15], [7.242, 7.791, 22.465], [4.938, 4.319, 20.039], [1.992, 0.79, 22.459], [9.771, 0.791, 22.272], [9.73, 2.541, 24.228], [6.917, 9.541, 24.279], [1.989, 4.294, 22.453], [3.106, 9.539, 22.743], [4.475, 9.542, 24.216], [10.101, 0.568, 20.194], [2.076, 9.577, 18.886], [0.526, 0.789, 23.854], [9.77, 4.294, 22.274], [5.768, 7.79, 23.851], [8.753, 9.331, 20.624], [0.526, 4.29, 23.854], [8.941, 7.872, 18.5], [0.524, 7.788, 23.857], [0.846, 9.509, 20.6], [1.673, 6.036, 24.277], [9.95, 0.077, 15.739], [1.673, 2.543, 24.27], [8.872, 4.316, 18.557], [5.812, 2.437, 20.155], [7.6, 2.639, 18.779], [3.109, 6.041, 22.745], [8.358, 9.541, 22.755], [4.476, 2.542, 24.215], [9.953, 4.29, 20.213], [6.917, 2.541, 24.274], [5.098, 10.246, 16.175], [0.685, 5.893, 20.345], [8.361, 2.541, 22.753], [10.177, 7.751, 20.217], [3.108, 2.542, 22.741], [6.143, 0.55, 18.352], [8.551, 1.892, 17.048], [9.771, 7.788, 22.273], [1.161, 7.727, 18.8], [2.193, 5.854, 18.945], [7.532, 9.44, 18.927], [4.518, 7.79, 22.263], [9.051, 6.33, 15.917], [2.238, 3.037, 14.015], [3.804, 0.403, 18.293], [4.984, 0.758, 17.241], [4.195, 4.226, 15.932], [7.747, 5.988, 16.661], [6.331, 7.774, 18.578], [9.226, 5.228, 14.834], [4.275, 7.621, 15.876], [1.768, 2.544, 19.78], [1.531, 1.238, 19.05], [8.606, 0.647, 16.175], [8.013, 9.862, 16.893], [8.91, 7.795, 15.392], [8.668, 6.068, 20.522], [10.316, 6.482, 16.77], [0.86, 3.844, 14.136], [2.013, 8.761, 16.663], [6.387, 4.332, 18.561], [1.36, 3.803, 18.986], [3.125, 7.651, 16.8], [7.642, 1.073, 15.014], [6.367, 8.529, 14.912], [3.173, 2.584, 20.431], [2.836, 6.894, 13.02]]}, "run_times": ["melt and quench of 2 cells with the learned potential PET-MAD, 64 runs (169 atoms): 3,320 to 8,867 s each on 4 vCPUs (AMD EPYC).", "r²SCAN relaxation, 127 runs (169 atoms): 142 to 1,340 s each on 16 vCPUs (AMD EPYC, Intel Xeon).", "HSE06 single point, 4 runs (169 atoms): 420 to 1,516 s each on 16 vCPUs (AMD EPYC, Intel Xeon)."]}